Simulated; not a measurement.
{"formula": "RbNa2B6O10Cl", "space_group": "P2_12_12_1", "property": "Bader charges", "method": {"name": "r²SCAN, with Bader's analysis of the density", "program": "our DFT code", "known_error": "In our tests on over 100 crystals, our DFT code's and VASP's mean charges of an element differed by 0.01 e in the median, and by about 0.3 e at most, in perchlorates, where our DFT code's match a calculation with all the electrons."}, "notes": ["A Bader charge is not an oxidation state: in a salt it's usually smaller, and in an alloy it also counts how the atoms share the space.", "Our own script averages the atoms' charges, and gives any maximum of the density on a bond between two like atoms of a non-metal or metalloid to those atoms.", "The remaining notes are on the crystal's structure and ground state.", "The gap in r²SCAN is typically 20 to 30% too narrow, by our tests."], "values": {"mean_charges_e": {"Rb": 0.89, "Na": 0.9, "B": 2.43, "O": -1.64, "Cl": -0.86}, "mean_basin_volumes_Å3": {"Rb": 27.9, "Na": 9.6, "B": 1.4, "O": 15.7, "Cl": 41.6}}, "structure": {"cell": {"a": 8.381, "b": 9.59, "c": 12.731}, "sites": [["Rb", "4a", 0.0233, 0.2447, 0.2644], ["Na", "4a", 0.0435, 0.2825, 0.7592], ["Na", "4a", 0.2426, 0.4958, 0.036], ["B", "4a", 0.0377, 0.2357, 0.9884], ["B", "4a", 0.0438, 0.7602, 0.9779], ["B", "4a", 0.1141, 0.0009, 0.9213], ["B", "4a", 0.1999, 0.0051, 0.7269], ["B", "4a", 0.2131, 0.1367, 0.5591], ["B", "4a", 0.2115, 0.8666, 0.5601], ["O", "4a", 0.0093, 0.1236, 0.9239], ["O", "4a", 0.0091, 0.8774, 0.9202], ["O", "4a", 0.0574, 0.151, 0.5133], ["O", "4a", 0.0651, 0.8439, 0.504], ["O", "4a", 0.174, 0.2459, 0.0471], ["O", "4a", 0.1848, 0.882, 0.6737], ["O", "4a", 0.183, 0.7479, 0.0331], ["O", "4a", 0.2067, 0.1291, 0.6744], ["O", "4a", 0.2128, 0.9985, 0.0208], ["O", "4a", 0.2195, 0.0036, 0.8326], ["Cl", "4a", 0.2415, 0.5156, 0.312]], "relaxed_in": "r²SCAN", "starting_structure": "a measured one from the Crystallography Open Database"}, "ground_state": {"method": "r²SCAN", "program": "our DFT code", "energy_above_hull_meV_per_atom": 1, "magnetic_order": "none"}, "run_times": {"this_property": ["Our DFT code, r²SCAN single point with Bader charges (80 atoms, 54 k-points): 99 s on 16 vCPUs (AMD EPYC)."]}}